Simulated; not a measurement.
{"formula": "Cu2ZrSe3", "space_group": "C2/m", "property": "band gap", "method": {"name": "HSE06, without phonons or spin–orbit coupling, but for the values that name the coupling", "program": "our DFT code", "known_error": "In our tests on nine compounds of Cu with an early transition metal, HSE06 was usually too wide, by 0.3 eV on average, and in two such oxides of Ag it was within 0.25."}, "notes": ["HSE06's band edges were sought on its k-mesh, at points where the ground state's bands lie at or near their edges, and where its own levels pointed to a narrower gap. So a place that symmetry doesn't fix is usually taken from those bands, and is only rough.", "Coordinates of k are in the reciprocal axes of the conventional cell."], "structure": {"cell": {"a": 19.284, "b": 3.878, "c": 6.869, "beta": 97.23}, "sites": [["Cu", "4i", 0.0459, 0, 0.1596], ["Cu", "4i", 0.2899, 0, 0.5619], ["Zr", "4i", 0.3527, 0, 0.9558], ["Se", "4i", 0.0826, 0, 0.8311], ["Se", "4i", 0.2459, 0, 0.2188], ["Se", "4i", 0.4153, 0, 0.6468]], "relaxed_in": "r²SCAN", "starting_structure": "a calculated one, made by putting other elements into a structure from the Materials Project or the Crystallography Open Database and relaxing it with the learned potential PET-OMat"}, "values": {"band_gap_eV": 1.06, "gap_type": "indirect", "valence_top_at": "Γ", "conduction_bottom_at": "zone-boundary point k = (0, 0, 0.5)", "least_direct_gap_eV": 1.31, "least_direct_gap_at": "near k = (0.25, 0, 0.25)", "band_gap_with_spin_orbit_eV": 1.03}, "ground_state": {"method": "r²SCAN", "program": "our DFT code", "energy_above_hull_meV_per_atom": 0, "band_gap_eV": 0.55, "magnetic_order": "none"}, "repeats": [{"of": "relaxation and ground state", "report": ["VASP relaxed Cu₂ZrSe₃ again in r²SCAN, from our DFT code's structure but with its own starting spins, with VASP's own PAW files and energies of the elements. Our DFT code's values are in brackets.", "It has space group C2/m, with a = 19.275 Å (19.284 Å), b = 3.880 Å (3.878 Å), c = 6.863 Å (6.869 Å), β = 97.27° (97.23°), and no atom shifted by more than 0.006 Å within the cell.", "Formation energy: −0.891 eV per atom (−0.888).", "Volume: 21.21 Å³ per atom (21.23).", "Gap in HSE06: 1.07 eV (1.06).", "Gap in r²SCAN: 0.56 eV (0.55).", "For the gap, VASP ran HSE06 on a coarse k-mesh. Its gap is corrected by the change in our DFT code's from that mesh to the ground state's, which is −0.06 eV."], "run_times": {"this_calculation": ["The learned potential PET-OMat, finite-difference Hessian to precondition DFT's relaxation (12 atoms): 10 s on 4 vCPUs (Intel Xeon).", "Our DFT code, HSE06 single point with band energies (12 atoms, 6 k-points, bands at 3 k-points): 11 s on 16 vCPUs (AMD EPYC)."]}}, {"of": "a study of the band edges with spin–orbit coupling", "report": ["VASP calculated the crystal again in r²SCAN with spin–orbit coupling, self-consistently and with no atom moved. VASP's levels were taken at the k-points of our DFT code's edges. The bands without the coupling are our DFT code's.", "Band gap with the coupling: 0.52 eV, indirect, from Γ to the zone-boundary point k = (0, 0, 0.5). Here k is in the reciprocal axes of the conventional cell.", "Without the coupling, neither edge is a threefold level that lies clear of the other bands, so no split-off energy is given.", "The crystal has an inversion, which with time reversal keeps every level twofold, so no band's spins are split."]}], "notes_on_the_results": {"notes": ["The gap with spin–orbit coupling is HSE06's, less the 0.03 eV that the coupling takes from the gap in r²SCAN on this structure."]}, "run_times": {"this_property": ["Our DFT code, HSE06 single point with band energies (12 atoms, 64 k-points, bands at 3 k-points): 46 s on 16 vCPUs (AMD EPYC).", "Our DFT code, r²SCAN+SOC single point with band energies (12 atoms, 60 k-points, with a search for the band edges over many further k-points): 17 s on 16 vCPUs (AMD EPYC).", "Together these used 17 vCPU-minutes.", "Of these, the runs added for a study of the band edges with spin–orbit coupling (methods run: r²SCAN+SOC) used 4.5 vCPU-minutes.", "A calculation may also rest on runs that weren't added for it."]}}